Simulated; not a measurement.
{"formula": "LaPd2Cu", "space_group": "Pnma", "property": "plasma frequency and Fermi velocity", "method": {"name": "r²SCAN", "program": "The DFT code and BoltzTraP2 26.3.1", "known_error": "In our tests on 28 metals, its plasma frequencies missed the measured ones by 13% in the median and were mostly too high, most of all in the magnets Fe and FeSn, at 1.7 and 2.6 times the measured."}, "notes": ["BoltzTraP2 interpolated the bands from 2052 irreducible k-points. The sums over the Fermi surface are at 300 K, without spin–orbit coupling. The plasma frequency is Drude's, unscreened. All electrons are taken to have one mean free path λ, which isn't calculated. Correlations that make electrons heavier are left out."], "structure": {"cell": {"a": 7.51, "b": 7.199, "c": 5.533}, "sites": [["La", "4c", 0.0335, 0.25, 0.1282], ["Pd", "8d", 0.1737, 0.0499, 0.599], ["Cu", "4c", 0.3838, 0.25, 0.8554]], "relaxed_in": "r²SCAN", "starting_structure": "a calculated one from the Alexandria database"}, "values": {"plasma_frequency_eV": 2.77, "rms_fermi_velocity_1e5_m_per_s": 4.08, "resistivity_times_mean_free_path_1e-16_ohm_m2": 27.8, "lowest_plasma_frequency_eV": 2.43, "highest_plasma_frequency_eV": 3.14, "resistivity_times_mean_free_path_along_best_axis_1e-16_ohm_m2": 22.1, "resistivity_times_mean_free_path_along_worst_axis_1e-16_ohm_m2": 35.4}, "ground_state": {"method": "r²SCAN", "program": "dft", "energy_above_hull_meV_per_atom": 21, "magnetic_order": "none"}, "notes_on_the_results": {"notes": ["The plasma frequency is 3.14 eV along a, 2.69 along b and 2.43 along c, with a root mean square of 2.77. On their own k-mesh, these sums have 0.33 states per eV and atom at the Fermi level.", "The resistivity times λ is 22.1 × 10⁻¹⁶ Ω m² along a, 28.9 along b and 35.4 along c, with a harmonic mean of 27.8."]}, "run_times": {"this_property": ["r²SCAN single point with band energies, 13 runs (16 atoms, 160 k-points): from 16 s (bands at 54 k-points) to 64 s (bands at 320 k-points) on 16 vCPUs (AMD EPYC), summing to 9.5 min.", "BoltzTraP2, band interpolation and Boltzmann transport, 5 runs (16 atoms, 8 bands): from 2 s (54 irreducible k-points) to 20 s (2,052 irreducible k-points) on 4 vCPUs, summing to 32 s.", "Together these used 2.6 vCPU-hours."]}}